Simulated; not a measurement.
{"step": "H in the O vacancy → the vacancy + H on a nearby anion, in a cell of charge +1", "site": "a vacancy of O", "place": "0.6 Å into the amorphous In₂O₃ from interface 1, amorphous In₂O₃ under amorphous HfO₂", "stack": "amorphous HfO₂ on amorphous In₂O₃", "series": ["the reactions of one O vacancy (at O237, a vacancy of O) in a stack of amorphous HfO₂ on amorphous In₂O₃, by the reagent", "the step H in the O vacancy → the vacancy + H on a nearby anion, in a cell of charge +1, at the O vacancy of amorphous In₂O₃ in a stack of amorphous HfO₂ on amorphous In₂O₃, by its depth at interface 1, amorphous In₂O₃ under amorphous HfO₂"], "model": "The clean cell has 250 atoms and is 11.0 × 11.0 Å in the plane. It repeats 14 Å of amorphous In₂O₃ and 12 Å of amorphous HfO₂, with no vacuum. The periodic stack has 14 Å of amorphous In₂O₃ and 12 Å of amorphous HfO₂, with two abrupt interfaces and no hydrogen. Both glasses were melted and quenched together, with walls to keep their cations from mixing, on the learned potential NEP89, and then annealed on the learned potential PET-MAD, while a restraint kept the layers from polarising along the normal. This one was chosen from 8 that r²SCAN relaxed, by their energies, gaps, built-in fields and odd coordinations. r²SCAN aged it by keeping whichever of 420 local disturbances lowered it without ordering the glass further, and relaxed its atoms and its period at a fixed area. It is one model of many possible local structures.", "method": "Plane-wave PAW DFT in our DFT code, with waves that fade out about a cutoff of 510 eV and end at 561, the one k-point (¼, ¼, ¼) and 0.01 eV of Gaussian smearing. A model of springs sketched routes for this step, with its possible partners and the sides from which they meet. A learned potential followed those, and proposed 4 routes. The meta-GGA r²SCAN took a single point at each one's top, and relaxed the ends of each, with all atoms free in a fixed lattice. It ran a climbing-image nudged elastic band of five inner images on 2 of them, and the one with about the lowest top is given, with a preference for the named bonds and for low ends. The screened hybrid HSE06 then relaxed that route's ends and band again. The values in the double range-separated hybrid HISS are single points on HSE06's structures. A charge's periodic images are removed by this study's own solution of Komsa and Pasquarello's model for layered dielectrics. A band edge is the bulk's in the same functional, lined up by the potential in its layer. Every functional's start, top and end were solved with a search for lower electronic states. This is one step at one site of one model, and another mechanism can be lower. The energies have no vibrations, tunnelling or temperature.", "known_errors": "Against 10 measured activation energies of H₂'s reaction with dangling bonds and of the H's loss, with zero-point terms, HSE06 was 0.35 eV off on average (16% of their size). That missed our marks, but beat predicting no change between like cases. The others' mean misses were: HISS 0.36 eV (17%), r²SCAN 0.39 eV (18%). At the Si and Ge of a channel, its barriers counted from H₂ in the gas were on average 0.33 eV too low (21%), and its energies to free an H atom 0.48 eV too high (18%). Some of the measured barriers count from H₂ dissolved in the oxide, which could move that first error by 0.1 eV (6%) either way. Those are all in Si, SiGe, SiC or SiO₂, and no other material's, passivant's or step's energy was checked. In 162 cases drawn at random, a wider search from another seed found a top over 0.1 eV lower in r²SCAN for 11, by up to 1.05 eV (65% of its barrier). In 124 cases, VASP's r²SCAN barrier on the same structures differed by 0.01 eV on average (0.9%).", "notes": ["In HSE06 the program warned that an end may lie above its minimum, which would make the barrier from it too low.", "In r²SCAN another route's end, with the products placed otherwise, lies 0.28 eV under this one's, so the barrier from there is that much higher.", "The two paths differ in whether In13–O174, In13–O90 and In38–O126 change, so some of the functionals' spread may come from that."], "conventions": "The reaction energy is the end's less the start's. Each is this route's own local minimum, with the reactants or the products side by side, and their lowest form can lie well under it. Atoms keep their numbers in the clean stack, but for added ones and the site's own H, which follow those, and z runs across the layers. Each near atom is given in one periodic image, so a bond may cross the cell's edge. An IAO charge is an atom's charge in our DFT code's intrinsic atomic orbitals. This thin cell's gap is wider than the bulk's, so it can hold a carrier on atoms that it would leave in a thick layer.", "bonds_in_HSE06": {"broken": ["In3–H251", "In7–O61", "In12–O107", "In13–O174", "In31–H251"], "formed": ["In3–In31", "In13–O90", "In38–O126", "O107–H251"]}, "barrier_eV": {"HSE06": 1.17, "HISS": 1.4, "r²SCAN": 1.13}, "reverse_barrier_eV": {"HSE06": 1.3, "HISS": 1.4, "r²SCAN": 1.17}, "reaction_energy_eV": {"HSE06": -0.13, "HISS": 0.0, "r²SCAN": -0.05}, "agreement_of_the_functionals": {"spread_of_the_barrier": "0.27 eV, or 23% of HSE06's barrier", "all_give_the_reaction_energy_one_sign": true}, "paths": {"HSE06": {"distance_along_it_angstrom": [0.0, 0.84, 1.68, 2.45, 3.12, 3.81, 4.54], "uncorrected_energy_eV": [0.0, 0.17, 1.17, -0.03, -0.15, -0.06, -0.13], "lengths_angstrom": {"In3–In31": [3.39, 3.29, 3.05, 2.87, 2.84, 2.86, 2.86], "In3–H251": [1.91, 1.94, 2.27, 2.73, 2.9, 2.97, 3.04], "In7–O61": [2.37, 2.69, 2.87, 3.02, 3.1, 3.05, 3.03], "In12–O107": [2.19, 2.28, 2.45, 2.59, 2.71, 2.68, 2.71], "In13–O90": [2.98, 3.06, 3.09, 3.11, 3.08, 2.5, 2.18], "In13–O174": [2.19, 2.18, 2.17, 2.19, 2.21, 2.6, 3.24], "In31–H251": [1.81, 1.84, 2.08, 2.58, 2.8, 2.8, 2.83], "In38–O126": [2.85, 2.88, 2.89, 2.89, 2.87, 2.55, 2.39], "O107–H251": [3.07, 2.54, 1.48, 0.97, 0.96, 0.96, 0.96], "Hf139–H251": [3.48, 3.04, 2.61, 2.6, 2.66, 2.67, 2.66]}}, "r²SCAN": {"distance_along_it_angstrom": [0.0, 0.73, 1.32, 2.1, 2.93, 3.57, 4.38], "uncorrected_energy_eV": [0.0, 0.01, 0.17, 1.12, 0.06, 0.03, -0.06], "lengths_angstrom": {"In3–In31": [3.43, 3.39, 3.28, 3.05, 2.87, 2.87, 2.87], "In3–H251": [1.92, 1.91, 1.96, 2.29, 2.79, 2.96, 3.06], "In7–O61": [2.33, 2.41, 2.57, 2.73, 2.91, 2.88, 2.81], "In12–O107": [2.19, 2.21, 2.26, 2.4, 2.54, 2.58, 2.6], "In31–H251": [1.83, 1.82, 1.86, 2.09, 2.63, 2.76, 2.8], "O107–H251": [3.08, 2.94, 2.46, 1.48, 0.98, 0.97, 0.97], "Hf139–H251": [3.46, 3.36, 2.97, 2.6, 2.63, 2.65, 2.66]}}}, "hydrogen's_vibrations_in_r²SCAN": {"moving_atoms_with_all_others_held": ["H251"], "harmonic_modes_per_cm": {"start": [480, 923, 1603], "top": ["1231i", 860, 1033], "end": [601, 825, 3554]}, "zero_point_energy_to_add_eV": {"barrier": {"H": -0.069, "D": -0.049}, "reverse_barrier": {"H": -0.191, "D": -0.135}, "reaction_energy": {"H": 0.122, "D": 0.087}}}, "rates": {"about": "Estimates as (kT/h) exp(−barrier/kT), with any zero-point term above, and with no entropy or tunnelling. They are for atoms that already lie as at that end, so the supply of a reactant isn't in them. A barrier under 0.15 eV has none, nor has a path with no top between its ends, or an end that is held or that lies over a dip. The isotope ratio is from the harmonic partition functions of the modes above. An error of 0.1 eV is a factor of 18 at 125 °C, and of 6 at 400 °C.", "forward at 125 °C": {"log10_per_second": {"HSE06": -1.0, "HISS": -3.9, "r²SCAN": -0.5}, "spread_in_decades": 3.4, "rate_over_that_with_D_for_every_moving_H": 2.0}, "forward at 400 °C": {"log10_per_second": {"HSE06": 4.9, "HISS": 3.2, "r²SCAN": 5.2}, "spread_in_decades": 2.0, "rate_over_that_with_D_for_every_moving_H": 1.6}, "reverse at 125 °C": {"log10_per_second": {"HSE06": -1.1, "HISS": -2.4, "r²SCAN": 0.5}, "spread_in_decades": 2.9, "rate_over_that_with_D_for_every_moving_H": 5.5}, "reverse at 400 °C": {"log10_per_second": {"HSE06": 4.8, "HISS": 4.1, "r²SCAN": 5.8}, "spread_in_decades": 1.7, "rate_over_that_with_D_for_every_moving_H": 2.9}}, "electrons_in_HSE06": {"gap of amorphous In₂O₃, eV": 2.04, "start": {"iao_charges": {"H251": -0.19, "In31": 1.08, "Hf139": 1.62, "In3": 1.17, "O107": -0.79}}, "top": {"iao_charges": {"H251": 0.12, "In31": 0.91, "Hf139": 1.59, "In3": 1.03, "O107": -0.76}, "localised orbitals over the valence edge of amorphous In₂O₃": [{"eV": 0.53, "spin": "both", "filling": 1.0, "largest_shares": {"H251": 0.2, "O107": 0.16, "In31": 0.1, "O220": 0.09}}]}, "end": {"iao_charges": {"H251": 0.38, "In31": 0.78, "Hf139": 1.57, "In3": 0.87, "O107": -0.74}, "localised orbitals over the valence edge of amorphous In₂O₃": [{"eV": 0.88, "spin": "both", "filling": 1.0, "largest_shares": {"In31": 0.21, "In3": 0.19, "O220": 0.1, "O185": 0.09}}]}}, "ends_in_HSE06": {"start": [{"atom": "H251", "bonds_angstrom": {"In31": 1.814, "In3": 1.915}, "bond_angles_degrees": [130.7]}, {"atom": "In31", "bonds_angstrom": {"H251": 1.814, "O190": 2.095, "O56": 2.117, "O191": 2.127, "O224": 2.146}}, {"atom": "Hf139", "bonds_angstrom": {"O197": 1.955, "O107": 2.022, "O224": 2.135, "O113": 2.172, "O243": 2.19, "O250": 2.368}}, {"atom": "In3", "bonds_angstrom": {"H251": 1.915, "O220": 2.034, "O217": 2.045, "O120": 2.125, "O185": 2.278}}, {"atom": "O107", "bonds_angstrom": {"Hf139": 2.022, "In24": 2.102, "In12": 2.187}, "bond_angles_degrees": [102.2, 126.2, 129.0]}], "end": [{"atom": "H251", "bonds_angstrom": {"O107": 0.963}}, {"atom": "In31", "bonds_angstrom": {"O190": 2.155, "O224": 2.18, "O191": 2.194, "O56": 2.206, "In3": 2.864}}, {"atom": "Hf139", "bonds_angstrom": {"O197": 1.897, "O243": 2.054, "O107": 2.099, "O113": 2.148, "O224": 2.186, "O250": 2.386}}, {"atom": "In3", "bonds_angstrom": {"O220": 2.075, "O217": 2.102, "O120": 2.204, "In31": 2.864}, "bond_angles_degrees": [91.2, 92.5, 113.6, 113.8, 114.2, 128.6]}, {"atom": "O107", "bonds_angstrom": {"H251": 0.963, "Hf139": 2.099, "In24": 2.295}, "bond_angles_degrees": [99.9, 115.9, 136.0]}]}, "near_atoms_in_HSE06_angstrom": {"start": {"H251": [-0.92, 0.51, -0.22], "O107": [1.96, -0.54, 0.05], "In31": [-1.32, 1.05, 1.47], "In3": [-1.83, -0.69, -1.4], "Hf139": [1.22, -1.47, 1.69], "O220": [-0.14, -1.82, -1.61], "O224": [0.4, 0.31, 2.52], "O191": [0.05, 2.68, 1.4], "In12": [1.97, -1.33, -1.99], "O173": [0.0, 2.75, -1.95], "In24": [3.38, 1.0, -0.06], "O61": [2.97, 0.67, -2.26], "O190": [-2.33, -0.5, 2.45], "O113": [0.33, -3.34, 1.02], "O185": [-3.5, -0.4, 0.12], "O217": [-2.32, 0.64, -2.87], "In38": [-0.48, 3.8, -0.25], "O243": [-0.22, -2.18, 3.18], "O197": [2.77, -0.94, 2.75], "In5": [1.97, 2.52, -2.42], "O68": [3.31, 1.94, 1.92], "O130": [2.02, -3.43, -1.44], "O90": [-2.52, 3.39, -0.45], "O250": [2.88, -3.13, 1.4], "Hf156": [-1.21, -3.87, 2.35], "In13": [-4.49, 1.39, 0.55], "O174": [5.19, -0.07, 1.51], "Hf141": [3.65, -2.6, 3.38], "O245": [2.17, -4.07, 3.54], "O126": [-2.11, -5.3, 1.11], "In7": [5.01, 1.45, -3.17]}, "top, those over 0.1 Å from the start": {"H251": [0.0, 0.0, 0.0], "O107": [1.42, -0.39, 0.15], "In31": [-1.34, 0.92, 1.29], "In3": [-1.75, -0.65, -1.29], "Hf139": [1.11, -1.53, 1.8], "O220": [-0.2, -1.91, -1.79], "O224": [0.23, 0.27, 2.75], "O191": [0.06, 2.56, 1.35], "In12": [1.85, -1.38, -2.05], "In24": [3.23, 0.99, -0.04], "O61": [2.71, 0.54, -2.06], "In13": [-4.59, 1.37, 0.58], "In7": [5.17, 1.51, -3.17]}, "end, those over 0.1 Å from the start": {"H251": [1.05, 0.19, -0.07], "O107": [1.71, -0.34, 0.38], "In31": [-1.36, 0.85, 1.26], "In3": [-1.67, -0.56, -1.21], "Hf139": [0.99, -1.59, 1.91], "O224": [0.13, 0.24, 2.73], "O191": [0.06, 2.52, 1.33], "In12": [1.95, -1.41, -2.11], "O173": [-0.03, 2.83, -1.86], "In24": [3.57, 0.97, 0.06], "O61": [2.69, 0.53, -1.89], "O190": [-2.44, -0.6, 2.42], "O113": [0.23, -3.4, 1.03], "O185": [-3.78, -0.36, 0.17], "In38": [-0.61, 3.84, -0.11], "O243": [-0.39, -2.33, 3.23], "O197": [2.38, -1.1, 3.1], "In5": [1.95, 2.48, -2.27], "O90": [-2.69, 3.24, -0.55], "O250": [2.81, -3.05, 1.39], "Hf156": [-1.33, -3.98, 2.33], "In13": [-4.09, 1.67, 0.02], "O174": [4.83, -0.27, 1.57], "O126": [-1.98, -5.56, 1.02], "In7": [5.18, 1.57, -3.24]}}, "other_routes_in_r²SCAN": ["Its top lies 0.14 eV over the given one's."], "run_times": ["r²SCAN relaxation in our DFT code (250 atoms): 114 s on 16 vCPUs (AMD EPYC).", "r²SCAN single point with a search for lower states in our DFT code, 4 runs (250 atoms): 163 to 406 s each on 32 vCPUs (AMD EPYC, Intel Xeon).", "sketches of the reaction's routes from a model of springs, 2 runs: 5 s each on 2 vCPUs (AMD EPYC).", "searches for saddles and their ends with a learned potential, and not DFT, 2 runs (250 atoms): 40 to 57 s each on one shared H100.", "r²SCAN single point in our DFT code, 14 runs (250 atoms): 73 to 191 s each on 16 vCPUs (AMD EPYC, Intel Xeon).", "r²SCAN relaxation of a reaction's end in our DFT code, 28 runs (250 atoms): 190 to 474 s each on 16 vCPUs (AMD EPYC, Intel Xeon).", "r²SCAN elastic band in our DFT code, 7 runs (250 atoms): 706 to 1,412 s each on 32 vCPUs (AMD EPYC, Intel Xeon).", "HSE06 relaxation in our DFT code (250 atoms): 29 s on one H200.", "HSE06 single point with a search for lower states in our DFT code, 3 runs (250 atoms): 55 to 62 s each on one H200.", "HSE06 relaxation of a reaction's end in our DFT code, 2 runs (250 atoms): 25 to 29 s each on one H200.", "HSE06 elastic band in our DFT code (250 atoms): 110 s on one H200.", "HSE06 single point with a search for lower states in our DFT code (250 atoms): 2,062 s on 32 vCPUs (Intel Xeon).", "HISS single point with a search for lower states in our DFT code, 3 runs (250 atoms): 82 to 89 s each on one H200.", "HISS single point with a search for lower states in our DFT code (250 atoms): 102 s on one H100.", "r²SCAN displacements of hydrogen in our DFT code, 3 runs (250 atoms): 231 to 363 s each on 16 vCPUs (AMD EPYC).", "search of the reaction's routes with the learned potential PET-MAD (250 atoms): 1,227 s on 16 vCPUs (AMD EPYC)."]}